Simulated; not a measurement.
{"formula": "AgNb3O8", "space_group": "Ibam", "property": "point defect", "of": {"defect": "interstitial Nb"}, "method": {"name": "HSE06 supercell at one k-point, with the atoms held where r²SCAN left them after a search in PBEsol, and corrected for its size", "program": "VASP 6.6.1, with our DFT code for the band gap and the permittivities, and pydefect 0.10.1 for the correction", "known_error": "This sort of defect wasn't checked systematically, but donors' levels deeper than 0.1 eV were 0.3 eV from measured ones on average, and anion vacancies' 0.5 eV."}, "notes": ["Charges from +5 to +1 were calculated, in a supercell of 96 atoms whose images lie 10.2 Å apart. There, at one k-point, VASP relaxed eleven defect structures with PBEsol, and then, with r²SCAN, the best at each charge that the defect held. A relaxation stops, often at its first step in the second functional, once it is predicted to gain under 4 meV more in the first or 8 meV in the second, and that gain is counted. One that runs out of steps may have up to 50 meV left. The size correction (after Kumagai and Oba) uses a static permittivity of 24 to 75 by axis.", "VASP then ran HSE06 on six of the defect's structures and on the perfect cell, with the atoms held. Those are the states that were stable in r²SCAN or might become so, and the hybrid hasn't tested any other charge. The valence-band top is the perfect cell's highest level, moved by r²SCAN's step from its k-point to the true top, and the gap of 3.0 eV is HSE06's by our DFT code.", "Each charge's spin was chosen in PBEsol, at a k-point that splits degenerate levels, so a higher one may be the true one. Only a few of its possible places were calculated, so a lower one may have been missed. Only the nearest neighbours are listed, so longer bonds may be left out.", "The remaining notes are on the crystal's structure and ground state.", "The measured crystal that matches it was made under high pressure, and may be only metastable at normal pressure.", "A real form can lie above another if it is made at high pressure or temperature. DFT can also misrank two forms, as r²SCAN puts rutile above anatase, and hcp Co above bcc.", "r²SCAN puts Cu's and Ag's filled d levels too high, so such a compound's gap is typically 0.8 to 1.5 eV too narrow, and can close."], "caution": "Some of these results are doubtful; see the notes after them.", "structure": {"cell": {"a": 7.399, "b": 10.355, "c": 7.049}, "sites": [["Ag", "4a", 0, 0, 0.25], ["Nb", "4b", 0.5, 0, 0.25], ["Nb", "8j", 0.245, 0.2338, 0], ["O", "8j", 0.0125, 0.1682, 0], ["O", "8j", 0.1094, 0.5746, 0], ["O", "16k", 0.1925, 0.3581, 0.1994]], "relaxed_in": "r²SCAN", "starting_structure": "a measured one from the Crystallography Open Database"}, "values": {"host_band_gap_eV": 3.04, "stable_charges": [5, 4, 3, 2, 1, 0], "further_charges_may_be_stable": true, "transition_levels": [{"charges": "+5/+4", "above_valence_band_eV": 2.15, "below_conduction_band_eV": 0.89}, {"charges": "+4/+3", "above_valence_band_eV": 2.46, "below_conduction_band_eV": 0.58}, {"charges": "+3/+2", "above_valence_band_eV": 2.47, "below_conduction_band_eV": 0.57}, {"charges": "+2/+1", "above_valence_band_eV": 2.52, "below_conduction_band_eV": 0.51}, {"charges": "+1/0", "above_valence_band_eV": null, "below_conduction_band_eV": null}]}, "ground_state": {"method": "r²SCAN", "program": "our DFT code", "energy_above_hull_meV_per_atom": 9, "magnetic_order": "none"}, "notes_on_the_results": {"notes": ["As the Fermi level rises through the gap, the defect's charge goes from +5 to +4, then +3, then +2, then +1, then 0. (+5/+4) lies 2.15 eV above the valence-band top and 0.89 eV below the conduction-band bottom. (+4/+3) lies 2.46 eV above the valence-band top and 0.58 eV below the conduction-band bottom. (+3/+2) lies 2.47 eV above the valence-band top and 0.57 eV below the conduction-band bottom. (+2/+1) lies 2.52 eV above the valence-band top and 0.51 eV below the conduction-band bottom. (+1/0) isn't settled: at a charge of 0, its electron might trap itself in so polar a crystal, and no distortion that would trap it was calculated. It isn't known whether the defect can turn negative.", "Counting from the valence-band top, the study from r²SCAN's energies, in the same gap, has (+5/+4) at 2.33 eV; (+4/+2) at 2.46 eV; (+2/+1) at 2.73 eV; (+1/0) not settled. Not all of that study's levels are settled.", "At a charge of +3, it has 7 O at 2.07 to 2.37 Å. At a charge of +2, with one unpaired electron and 46% of the atoms' spin on one Nb, it has 7 O at 2.07 to 2.43 Å. At a charge of +4, with one unpaired electron and 68% of the atoms' spin on one Nb, it has 6 O at 1.91 to 2.22 Å, and one Ag atom has moved 1.0 Å away from it. At a charge of +1, it has 6 O at 2.02 to 2.25 Å. At a charge of +5, it has 6 O at 1.88 to 2.11 Å, and one Ag atom has moved 1.1 Å away from it.", "At a charge of +5, HSE06 leaves a force of 0.7 eV/Å, net of any in the perfect cell, on an atom, so that state might gain up to some tenths of an eV by relaxing.", "Where Nb has a partly filled d or f shell, its levels are less sure, since its structures and spins are r²SCAN's, and a hybrid too can misplace such a shell. At a charge of +5 the correction for the cell's size is 1.6 eV. It takes the charge as a point, and hasn't been tested here at so high a charge, so what rests on that state is less sure than usual.", "The charges +3 and +2 are stable by 0.02 eV at most, which is within this method's error, so they may not all be stable. In such a compound of Nb, HSE06's gap may be too wide as well as too narrow, and the levels' depths err with it.", "The remaining notes are on the crystal's structure and ground state.", "The crystal lies 9 meV per atom above another structure of this formula, one built by analogy with a form of AgTa₃O₈, in space group P2_1/c."]}, "run_times": {"this_property": ["Our DFT code, r²SCAN single point (24 atoms, 45 k-points): 9 s on 4 vCPUs (Intel Xeon).", "Our DFT code, HSE06 single point with band energies (24 atoms, 45 k-points, bands at 2 k-points): 2.2 min on 16 vCPUs (Intel Xeon).", "Our DFT code, r²SCAN single point with band energies (24 atoms, 4×4×4 k-mesh, bands at 4 k-points): 19 s on 4 vCPUs (Intel Xeon).", "Our DFT code, r²SCAN DFPT Γ-point phonons, permittivity and Born charges with their ground state (24 atoms, 72 k-points, 192-point k-mesh for the field's response in a reduced basis): 39 min on 16 vCPUs (Intel Xeon).", "pydefect, finite-size charge corrections, 30 runs: 2 to 12 s each on 4 vCPUs (AMD EPYC), summing to 2.3 min.", "Its runs, timed or not, include those on the perfect crystal, and the semilocal search for the defect's structures."]}}